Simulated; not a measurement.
{"formula": "Y2ZnSe4", "space_group": "Fd-3m", "property": "point defect", "of": {"defect": "Zr on Y's site"}, "method": {"name": "r²SCAN+rVV10 supercell at one k-point, searched from several starting structures in PBEsol, corrected for its size, and set against HSE06's band edges", "program": "VASP 6.6.1, with our DFT code for the band edges and the permittivity, and pydefect 0.10.1 for the correction"}, "notes": ["Charges from +1 to −1 were calculated, in a supercell of 56 atoms whose images lie 11.4 Å apart. There, at one mean-value k-point, away from Γ, VASP relaxed nine defect structures with PBEsol, and then, with r²SCAN+rVV10, the best at each charge that the defect held. A relaxation stops, often at its first step in the second functional, once it is predicted to gain under 4 meV more in the first or 8 meV in the second, and that gain is counted. One that runs out of steps may have up to 50 meV left. The size correction (after Kumagai and Oba) uses a static permittivity of 14.6.", "Only the nearest neighbours are listed, so longer bonds may be left out.", "The remaining notes are on the crystal's structure and ground state.", "A real form can lie above another if it is made at high pressure or temperature. DFT can also misrank two forms, as r²SCAN puts rutile above anatase, and hcp Co above bcc."], "caution": "Some of these results are doubtful; see the notes after them.", "values": {"host_band_gap_eV": 1.06, "stable_charges": [1, 0], "transition_levels": [{"charges": "+1/0", "above_valence_band_eV": 1.04, "below_conduction_band_eV": 0.01, "kind": "shallow donor"}], "formation_energy_with_fermi_level_at_valence_band_top_eV": {"+1": -1.29, "0": -0.25}, "formation_energy_with_fermi_level_in_mid_gap_eV": -0.77, "growth_for_these_energies": {"favours_the_defect": "most", "chemical_potentials_from_elements_at_0_K_eV": {"Zr": -1.89, "Y": -3.37}, "in_equilibrium_with": ["the phases into which the crystal would decompose, in its place", "solid Y₂Se₃ from the Materials Project", "solid Zr₂Se₃ (structure by analogy)"]}}, "structure": {"origin_choice": 2, "cell": {"a": 11.412}, "sites": [["Y", "16c", 0, 0, 0], ["Zn", "8b", 0.375, 0.375, 0.375], ["Se", "32e", 0.2492, 0.2492, 0.2492]], "relaxed_in": "r²SCAN+rVV10", "starting_structure": "a calculated one from the Materials Project"}, "ground_state": {"method": "r²SCAN+rVV10", "program": "our DFT code", "energy_above_hull_meV_per_atom": 47, "magnetic_order": "none"}, "notes_on_the_results": {"notes": ["Its formation energy is below zero at every Fermi level, so either the crystal takes up this defect in bulk, or a competing phase that would limit it isn't listed.", "Aligned by the mean electrostatic potential, HSE06's valence-band top lies 0.28 eV below r²SCAN+rVV10's, and its conduction-band bottom 0.16 eV above r²SCAN+rVV10's, whose gap is 0.62 eV with the supercell's settings. Unless it is said below, a deep level stays put while those edges move, so its depth changes by that edge's shift.", "The level (+1/0) is shallow: no deeper state of its electron was found by a search that began in PBEsol, and a hydrogen-like model with a calculated band mass of 0.22 free-electron masses binds it by roughly 0.014 eV.", "At a charge of +1, it has 6 Se at 2.71 Å, where Y had 6 Se at 2.84 Å.", "These energies put the crystal 47 meV per atom above its competing phases of other formulas, so it is taken as level with them, which narrows the chemical potentials' range or fixes them.", "Where Zr has a partly filled d or f shell, its levels are less sure, since r²SCAN misplaces such a shell. At a charge of −1 the extra electrons spread widely from each of the search's usual starting structures that settled in PBEsol, whose conduction band lies too low. So three distorted starting structures were relaxed again at a k-point where that band lies 0.90 eV higher. None gave a settled structure with those electrons localised in the gap. A DX centre isn't ruled out.", "The remaining notes are on the crystal's structure and ground state.", "Another structure of this formula, one built by analogy with a form of Y₂ZnS₄, in space group Pnma, lies 24 meV per atom below the crystal.", "At its size, the gap in r²SCAN+rVV10 is typically 20 to 40% too narrow, by our tests, and can be under half the real one."], "on_the_method": {"known_error": "Twenty donors' levels were 0.15 eV from measured ones on average, but the seven deeper than 0.1 eV were 0.4 off and the worst 1.4; formation energies were 0.5 eV off for Schottky and Frenkel pairs, nearly all in halides, and a like calculation of neutral oxygen vacancies was 0.8 eV off."}}, "run_times": {"this_property": ["Our DFT code, r²SCAN single point, 2 runs (14 atoms): 7 s (3×3×3 k-mesh) and 12 s (5×5×5 k-mesh) on 4 vCPUs (AMD EPYC).", "Our DFT code, r²SCAN single point with band energies, 2 runs (14 atoms, 4×4×4 k-mesh): 11 s (bands at 2 k-points) and 21 s (bands at 32 k-points) on 4 vCPUs (AMD EPYC).", "Our DFT code, HSE06 single point (14 atoms, 4×4×4 k-mesh): 40 s on 16 vCPUs (Intel Xeon).", "Our DFT code, r²SCAN single point with band energies (14 atoms, 4×4×4 k-mesh, bands at 4 k-points): 13 s on 4 vCPUs (Intel Xeon).", "Our DFT code, r²SCAN DFPT Γ-point phonons, permittivity and Born charges with their ground state (14 atoms, 5×5×5 k-mesh, 7×7×7 k-mesh for the density and further k-points of its own for the field's response): 74 s on 16 vCPUs (AMD EPYC).", "pydefect, finite-size charge corrections, 8 runs: 2 to 3 s each on 4 vCPUs (Intel Xeon), summing to 18 s.", "Its runs, timed or not, include those on the perfect crystal, and any on an element, but not those behind its hull of competing phases."]}}